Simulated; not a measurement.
{"formula": "Er3Ag3Ga8", "space_group": "Immm", "property": "shifts of the vibrations at Γ with pressure", "method": {"name": "harmonic modes at Γ, from force constants by perturbation theory in r²SCAN, in cells with 2% less and more volume, with the shape and atoms relaxed", "program": "Our DFT code, with our own scripts for the modes and their slopes", "known_error": "In our only test on a metal, Sb, the slope was nearly twice the measured one, while in 14 insulators without moments, half of 62 measured slopes, all under 10 cm⁻¹ per GPa, were met within 0.4."}, "notes": ["A Grüneisen parameter is −d ln ν/d ln V, and a slope is that times the frequency over the bulk modulus, both at zero pressure and 0 K.", "In our tests, two codes' Grüneisen parameters differed by up to 0.15 for lines above 170 cm⁻¹, and mostly by up to 0.4 for those from 90 to 150, and none under 90 was compared. For a line near 90 cm⁻¹ that pressure softens fast, they were −5.9 and −4.4.", "In our tests on 20 non-magnetic metals in r²SCAN, 1.5 times the k-points along each axis changed the highest line's Grüneisen parameter by 3% or less in 18, and by 10 and 14% in the other two.", "The k-points can move a metal's low modes far: in our tests a denser mesh raised one by half in one metal, and made a large imaginary one real in another.", "Our tests of these vibrations against measurement had no crystal with a partly filled 4f shell in the core.", "The remaining notes are on the crystal's structure and ground state.", "Er is calculated as trivalent, with its 4f electrons held in the core, so their moment and levels are left out. Its PAW file is pslibrary's, regenerated with an added f projector that was set by agreement with VASP."], "caution": "Some of these results are doubtful; see the notes after them.", "values": {"highest_mode_slope_cm-1_per_GPa": 4.5, "highest_mode_gruneisen_parameter": 1.69, "least_gruneisen_parameter_of_modes_from_50_cm-1": 1.57, "modes": [{"frequency_cm-1": 57, "symmetry": "B3g", "allowed_in": "Raman", "gruneisen_parameter": 2.2, "slope_cm-1_per_GPa": 1.4, "kinetic_energy_and_motion": "Er 51%, Ag 30%, Ga 19%"}, {"frequency_cm-1": 59, "symmetry": "B3u", "allowed_in": "infrared", "gruneisen_parameter": 3.2, "slope_cm-1_per_GPa": 2.0, "kinetic_energy_and_motion": "Ag 73%, Er 18%"}, {"frequency_cm-1": 59, "symmetry": "B2u", "allowed_in": "infrared", "gruneisen_parameter": 1.6, "slope_cm-1_per_GPa": 1.0, "kinetic_energy_and_motion": "Ga 39%, Er 35%, Ag 26%"}, {"frequency_cm-1": 69, "symmetry": "Ag", "allowed_in": "Raman", "gruneisen_parameter": 1.7, "slope_cm-1_per_GPa": 1.3, "kinetic_energy_and_motion": "Er 44%, Ag 34%, Ga 23%"}, {"frequency_cm-1": 74, "symmetry": "B1u", "allowed_in": "infrared", "gruneisen_parameter": 2.5, "slope_cm-1_per_GPa": 2.1, "kinetic_energy_and_motion": "Ag 65%, Er 20%, Ga 16%"}, {"frequency_cm-1": 79, "symmetry": "B3g", "allowed_in": "Raman", "gruneisen_parameter": 2.0, "slope_cm-1_per_GPa": 1.7, "kinetic_energy_and_motion": "Ga 97%"}, {"frequency_cm-1": 82, "symmetry": "B2u", "allowed_in": "infrared", "gruneisen_parameter": 2.8, "slope_cm-1_per_GPa": 2.5, "kinetic_energy_and_motion": "Er 65%, Ag 22%"}, {"frequency_cm-1": 88, "symmetry": "B1g", "allowed_in": "Raman", "gruneisen_parameter": 1.8, "slope_cm-1_per_GPa": 1.8, "kinetic_energy_and_motion": "Ga 51%, Ag 49%"}, {"frequency_cm-1": 89, "symmetry": "B2g", "allowed_in": "Raman", "gruneisen_parameter": 2.2, "slope_cm-1_per_GPa": 2.1, "kinetic_energy_and_motion": "Er 86%"}, {"frequency_cm-1": 91, "symmetry": "B3u", "allowed_in": "infrared", "gruneisen_parameter": 2.2, "slope_cm-1_per_GPa": 2.1, "kinetic_energy_and_motion": "Er 96%"}, {"frequency_cm-1": 92, "symmetry": "B1u", "allowed_in": "infrared", "gruneisen_parameter": 2.6, "slope_cm-1_per_GPa": 2.6, "kinetic_energy_and_motion": "Er 59%, Ag 36%"}, {"frequency_cm-1": 93, "symmetry": "B2u", "allowed_in": "infrared", "gruneisen_parameter": 2.5, "slope_cm-1_per_GPa": 2.5, "kinetic_energy_and_motion": "Er 53%, Ga 43%"}, {"frequency_cm-1": 96, "symmetry": "Au", "allowed_in": "neither Raman nor infrared", "gruneisen_parameter": 1.9, "slope_cm-1_per_GPa": 1.9, "kinetic_energy_and_motion": "Ga 100%"}, {"frequency_cm-1": 100, "symmetry": "B3g", "allowed_in": "Raman", "gruneisen_parameter": 2.1, "slope_cm-1_per_GPa": 2.4, "kinetic_energy_and_motion": "Er 38%, Ga 33%, Ag 29%"}, {"frequency_cm-1": 103, "symmetry": "B1g", "allowed_in": "Raman", "gruneisen_parameter": 2.4, "slope_cm-1_per_GPa": 2.7, "kinetic_energy_and_motion": "Ga 52%, Ag 48%"}, {"frequency_cm-1": 106, "symmetry": "Ag", "allowed_in": "Raman", "gruneisen_parameter": 2.0, "slope_cm-1_per_GPa": 2.4, "kinetic_energy_and_motion": "Er 42%, Ga 38%, Ag 20%"}, {"frequency_cm-1": 107, "symmetry": "B2g", "allowed_in": "Raman", "gruneisen_parameter": 1.8, "slope_cm-1_per_GPa": 2.1, "kinetic_energy_and_motion": "Ga 90%"}, {"frequency_cm-1": 107, "symmetry": "B1u", "allowed_in": "infrared", "gruneisen_parameter": 2.2, "slope_cm-1_per_GPa": 2.6, "kinetic_energy_and_motion": "Er 69%, Ga 29%"}, {"frequency_cm-1": 118, "symmetry": "B2u", "allowed_in": "infrared", "gruneisen_parameter": 2.2, "slope_cm-1_per_GPa": 2.9, "kinetic_energy_and_motion": "Ga 55%, Ag 45%"}, {"frequency_cm-1": 122, "symmetry": "Ag", "allowed_in": "Raman", "gruneisen_parameter": 2.0, "slope_cm-1_per_GPa": 2.7, "kinetic_energy_and_motion": "Ga 56%, Ag 41%"}, {"frequency_cm-1": 125, "symmetry": "B3u", "allowed_in": "infrared", "gruneisen_parameter": 2.1, "slope_cm-1_per_GPa": 2.8, "kinetic_energy_and_motion": "Ga 45%, Er 44%"}, {"frequency_cm-1": 134, "symmetry": "B1u", "allowed_in": "infrared", "gruneisen_parameter": 2.1, "slope_cm-1_per_GPa": 3.2, "kinetic_energy_and_motion": "Ga 59%, Ag 31%"}, {"frequency_cm-1": 142, "symmetry": "B3u", "allowed_in": "infrared", "gruneisen_parameter": 2.4, "slope_cm-1_per_GPa": 3.6, "kinetic_energy_and_motion": "Ag 86%"}, {"frequency_cm-1": 146, "symmetry": "B3g", "allowed_in": "Raman", "gruneisen_parameter": 1.9, "slope_cm-1_per_GPa": 3.0, "kinetic_energy_and_motion": "Ga 71%, Ag 22%"}, {"frequency_cm-1": 150, "symmetry": "B1u", "allowed_in": "infrared", "gruneisen_parameter": 2.3, "slope_cm-1_per_GPa": 3.8, "kinetic_energy_and_motion": "Ga 60%, Ag 35%"}, {"frequency_cm-1": 151, "symmetry": "Ag", "allowed_in": "Raman", "gruneisen_parameter": 1.7, "slope_cm-1_per_GPa": 2.8, "kinetic_energy_and_motion": "Ga 90%"}, {"frequency_cm-1": 152, "symmetry": "B2u", "allowed_in": "infrared", "gruneisen_parameter": 2.4, "slope_cm-1_per_GPa": 3.9, "kinetic_energy_and_motion": "Ag 56%, Ga 41%"}, {"frequency_cm-1": 162, "symmetry": "B3g", "allowed_in": "Raman", "gruneisen_parameter": 1.9, "slope_cm-1_per_GPa": 3.4, "kinetic_energy_and_motion": "Ga 99%"}, {"frequency_cm-1": 169, "symmetry": "B2u", "allowed_in": "infrared", "gruneisen_parameter": 1.9, "slope_cm-1_per_GPa": 3.5, "kinetic_energy_and_motion": "Ga 86%"}, {"frequency_cm-1": 175, "symmetry": "B1u", "allowed_in": "infrared", "gruneisen_parameter": 1.78, "slope_cm-1_per_GPa": 3.4, "kinetic_energy_and_motion": "Ga 96%"}, {"frequency_cm-1": 183, "symmetry": "Ag", "allowed_in": "Raman", "gruneisen_parameter": 1.97, "slope_cm-1_per_GPa": 3.9, "kinetic_energy_and_motion": "Ga 96%"}, {"frequency_cm-1": 189, "symmetry": "B2u", "allowed_in": "infrared", "gruneisen_parameter": 1.66, "slope_cm-1_per_GPa": 3.4, "kinetic_energy_and_motion": "Ga 84%, Ag 15%"}, {"frequency_cm-1": 197, "symmetry": "B3g", "allowed_in": "Raman", "gruneisen_parameter": 1.81, "slope_cm-1_per_GPa": 3.9, "kinetic_energy_and_motion": "Ga 81%, Ag 18%"}, {"frequency_cm-1": 203, "symmetry": "Au", "allowed_in": "neither Raman nor infrared", "gruneisen_parameter": 1.57, "slope_cm-1_per_GPa": 3.5, "kinetic_energy_and_motion": "Ga 100%"}, {"frequency_cm-1": 210, "symmetry": "B3u", "allowed_in": "infrared", "gruneisen_parameter": 1.69, "slope_cm-1_per_GPa": 3.9, "kinetic_energy_and_motion": "Ga 94%"}, {"frequency_cm-1": 210, "symmetry": "B1g", "allowed_in": "Raman", "gruneisen_parameter": 1.66, "slope_cm-1_per_GPa": 3.8, "kinetic_energy_and_motion": "Ga 97%"}, {"frequency_cm-1": 214, "symmetry": "B2g", "allowed_in": "Raman", "gruneisen_parameter": 1.69, "slope_cm-1_per_GPa": 4.0, "kinetic_energy_and_motion": "Ga 96%"}, {"frequency_cm-1": 244, "symmetry": "B1u", "allowed_in": "infrared", "gruneisen_parameter": 1.71, "slope_cm-1_per_GPa": 4.5, "kinetic_energy_and_motion": "Ga 95%"}, {"frequency_cm-1": 245, "symmetry": "Ag", "allowed_in": "Raman", "gruneisen_parameter": 1.69, "slope_cm-1_per_GPa": 4.5, "kinetic_energy_and_motion": "Ga 98%"}], "bulk_modulus_GPa": 91, "percent_change_of_axes_for_1_percent_of_volume": {"a": 0.28, "b": 0.33, "c": 0.39}}, "structure": {"cell": {"a": 4.254, "b": 9.471, "c": 12.803}, "sites": [["Er", "2a", 0, 0, 0], ["Er", "4i", 0, 0, 0.3009], ["Ag", "2d", 0.5, 0, 0.5], ["Ag", "4h", 0, 0.1966, 0.5], ["Ga", "8l", 0, 0.2813, 0.1432], ["Ga", "8l", 0, 0.3699, 0.341]], "relaxed_in": "r²SCAN", "starting_structure": "a calculated one from the Materials Project"}, "ground_state": {"method": "r²SCAN", "program": "our DFT code", "energy_above_hull_meV_per_atom": 0, "magnetic_order_without_4f_moments": "none"}, "notes_on_the_results": {"notes": ["If it's really a metal, free electrons largely hide the infrared lines.", "A separate calculation of its harmonic spectrum, by frozen waves, found no imaginary mode at its own wavevectors."]}, "run_times": {"this_property": ["Our DFT code, r²SCAN relaxation in a fixed cell, 6 runs (14 atoms, 400 k-points): from 20 s (2 steps) to 56 s (3 steps) on 16 vCPUs (Intel Xeon), summing to 3.8 min.", "Our DFT code, r²SCAN DFPT Γ-point phonons with their ground state, 3 runs (14 atoms, 400 k-points): 59 min to 2.0 h each on 16 vCPUs (Intel Xeon), summing to 4.7 h.", "Together these used 75 vCPU-hours."]}}